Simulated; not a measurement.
{"formula": "Rh2MnSn", "space_group": "I4/mmm", "property": "relaxed structure and ground state", "method": {"name": "vdW-DF2", "program": "VASP 6.6.1", "in_general": "The crystal is relaxed with density functional theory in VASP, a plane-wave PAW code, using vdW-DF2, a nonlocal van der Waals functional, with spin. DFT starts from a learned potential's guess (PET-MAD or PET-OMat) where that lies near the starting structure, and from the starting structure too where the guess goes far. A few collinear magnetic orders are tried wherever a moment survives, and the relaxation keeps the starting symmetry unless such an order lowers it. All this is at 0 K, for perfectly ordered crystals, without zero-point energy, spin–orbit coupling or a Hubbard U. VASP gives the energies, forces and stresses, and our own optimiser moves the atoms and the cell, with the stress corrected for the finite cutoff.", "caveats": ["This functional's exchange is a GGA's, which makes a magnetic insulator's gap far too narrow, or closes it. In our test rev-vdW-DF2 gave NiCl₂ 1.0 eV, where HSE06 gave 4.2."]}, "notes": ["This functional's exchange is a GGA's, which makes a magnetic insulator's gap far too narrow, or closes it. In our test rev-vdW-DF2 gave NiCl₂ 1.0 eV, where HSE06 gave 4.2."], "values": {"volume_Å3_per_atom": 16.83, "density_g_per_cm3": 9.36, "formation_energy_eV_per_atom": -0.285, "band_gap_eV": 0.0, "magnetic_order": "antiferromagnetic", "net_spin_moment_μB_per_formula_unit": 0.0, "largest_atomic_spin_moment_μB": 3.81}, "structure": {"cell": {"a": 4.364, "c": 7.072}, "sites": [["Rh", "4d", 0, 0.5, 0.25], ["Mn", "2a", 0, 0, 0], ["Sn", "2b", 0, 0, 0.5]], "relaxed_in": "vdW-DF2", "starting_structure": "a measured one from the Crystallography Open Database", "before_relaxation": {"space_group": "Fm-3m", "cell": {"a": 6.242}, "sites": [["Rh", "8c", 0.25, 0.25, 0.25], ["Mn", "4a", 0, 0, 0], ["Sn", "4b", 0.5, 0.5, 0.5]]}}, "measured": ["Measured at an unlisted temperature, in space group Fm-3m: a = 6.242 Å (Suits, Solid State Communications 18, 423, 1976; COD 1539535). The relaxed volume is 10.8% larger. The relaxed crystal is less symmetric than the measured one: its cell's shape differs by strains of up to 9.1%."], "notes_on_the_results": {"notes": ["Relaxed Rh₂MnSn: space group I4/mmm, 4 atoms in the primitive cell, 16.83 Å³ per atom, 9.36 g/cm³", "The crystal began in space group Fm-3m with 4 atoms in the primitive cell, and lost some of that symmetry.", "Neighbours: Rh has 4 Mn at 2.81 Å, 4 Sn at 2.81 Å and 4 Rh at 3.09 Å. Mn has 8 Rh at 2.81 Å and 4 Sn at 3.09 Å. Sn has 8 Rh at 2.81 Å and 4 Mn at 3.09 Å.", "Formation energy: −0.285 eV per atom, from fcc Rh (space group Fm-3m), antiferromagnetic γ-Mn (space group I4/mmm, not its usual form) and grey Sn (space group Fd-3m).", "Magnetism: antiferromagnetic, with no net moment. Spins are parallel out to 4.36 Å, and opposed in all of the Mn–Mn pairs at 4.69 Å and in none at 6.17 Å. The spins form alternating (001) layers, 3.5 Å apart. In the usual cubic axes of the undistorted crystal, they are (100) layers. The moments within atomic spheres, whose radii are about 0.4 of each atom's shortest bond and so grow with it, are Mn ±3.81 μB.", "This is the lowest state found from six collinear starts. On the structure relaxed from parallel spins, rougher runs with fewer k-points give the states these energies in meV per Mn, by the share of Mn–Mn pairs that are opposed: parallel, 0; 1/4 at 4.57 Å and half at 6.47 Å, +46; this order (2/3 at 4.57 Å and none at 6.47 Å), +58; 2/3 at 4.57 Å and 1/3 at 6.47 Å, +61. With each relaxed and with the full k-points, this state lies 21 meV per Mn below parallel spins. The list leaves out further states, from +67 up.", "This order ends lower than in the list, after a relaxation that strains the crystal by up to 8.9%.", "Band gap (vdW-DF2): none, so it is a metal. Its electrons could fill whole bands, but these overlap the next by at least 1.07 eV. The density of states at the Fermi level, averaged over about 0.1 eV, is 0.23 per eV per atom."]}, "run_times": {"this_calculation": ["VASP, vdW-DF2 single point, 13 runs (spin-polarised): from 27 s (4 atoms, 7×7×7 k-mesh, light settings) to 4.2 min (8 atoms, 384 k-points) on 16 vCPUs, summing to 24 min.", "VASP, vdW-DF2 single point, 2 runs (16 atoms, 128 k-points, spin-polarised, light settings): 2.6 to 11 min each on 32 vCPUs (Intel Xeon).", "The learned potential PET-OMat, finite-difference Hessian to precondition DFT's relaxation, 7 runs: from 10 s to 13 s (both of those: 8 atoms) on 4 vCPUs (AMD EPYC), summing to 81 s.", "VASP, vdW-DF2 relaxation, 7 runs (spin-polarised): from 3.8 min (4 atoms, 7×7×7 k-mesh, 3 steps) to 10 min (8 atoms, 150 k-points, 6 steps) on 16 vCPUs, summing to 45 min.", "VASP, vdW-DF2 single point with band energies (8 atoms, 384 k-points, bands at 108 k-points, spin-polarised): 6.2 min on 16 vCPUs (AMD EPYC).", "Together these used 27 vCPU-hours."]}}